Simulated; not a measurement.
{"formula": "Sr2CaO3", "space_group": "P-3m1", "property": "shifts of the vibrations at Γ with pressure", "method": {"name": "harmonic modes at Γ, from force constants by perturbation theory in r²SCAN, in cells with 2% less and more volume, with the shape and atoms relaxed", "program": "The DFT code, with our own scripts for the modes and their slopes", "known_error": "In our tests on 14 insulators without moments, half of 62 measured slopes, all under 10 cm⁻¹ per GPa, were met within 0.4, and nine in ten within 1.1."}, "notes": ["A Grüneisen parameter is −d ln ν/d ln V, and a slope is that times the frequency over the bulk modulus, both at zero pressure and 0 K.", "In our tests, two codes' Grüneisen parameters differed by up to 0.15 for lines above 170 cm⁻¹, and mostly by up to 0.4 for those from 90 to 150, and none under 90 was compared. For a line near 90 cm⁻¹ that pressure softens fast, they were −5.9 and −4.4.", "Polar modes are taken at their transverse frequencies.", "The remaining notes are on the crystal's structure and ground state.", "The gap in r²SCAN is typically 20 to 30% too narrow, by our tests."], "structure": {"cell": {"a": 3.561, "c": 8.746}, "sites": [["Sr", "2d", "1/3", "2/3", 0.327], ["Ca", "1a", 0, 0, 0], ["O", "1b", 0, 0, 0.5], ["O", "2d", "1/3", "2/3", 0.8459]], "relaxed_in": "r²SCAN", "starting_structure": "a calculated one from the Open Quantum Materials Database"}, "values": {"highest_mode_slope_cm-1_per_GPa": 5.2, "highest_mode_gruneisen_parameter": 1.1, "least_gruneisen_parameter_of_modes_from_50_cm-1": 1.0, "modes": [{"frequency_cm-1": 100, "symmetry": "Eg", "allowed_in": "Raman", "gruneisen_parameter": 1.9, "slope_cm-1_per_GPa": 1.9, "kinetic_energy_and_motion": "Sr 97%"}, {"frequency_cm-1": 128, "symmetry": "Eu", "allowed_in": "infrared", "gruneisen_parameter": 2.3, "slope_cm-1_per_GPa": 3.0, "kinetic_energy_and_motion": "Ca 72%, Sr 23%"}, {"frequency_cm-1": 200, "symmetry": "A1g", "allowed_in": "Raman", "gruneisen_parameter": 1.0, "slope_cm-1_per_GPa": 2.0, "kinetic_energy_and_motion": "Sr 93%"}, {"frequency_cm-1": 223, "symmetry": "A2u", "allowed_in": "infrared", "gruneisen_parameter": 2.32, "slope_cm-1_per_GPa": 5.2, "kinetic_energy_and_motion": "O 70%, Sr 27%; stretches Sr–O"}, {"frequency_cm-1": 231, "symmetry": "Eu", "allowed_in": "infrared", "gruneisen_parameter": 2.84, "slope_cm-1_per_GPa": 6.6, "kinetic_energy_and_motion": "O 80%; stretches Sr–O and Ca–O"}, {"frequency_cm-1": 268, "symmetry": "A2u", "allowed_in": "infrared", "gruneisen_parameter": 1.4, "slope_cm-1_per_GPa": 3.8, "kinetic_energy_and_motion": "Ca 69%, O 27%"}, {"frequency_cm-1": 272, "symmetry": "Eg", "allowed_in": "Raman", "gruneisen_parameter": 2.2, "slope_cm-1_per_GPa": 6.0, "kinetic_energy_and_motion": "O 97%"}, {"frequency_cm-1": 273, "symmetry": "Eu", "allowed_in": "infrared", "gruneisen_parameter": 2.06, "slope_cm-1_per_GPa": 5.6, "kinetic_energy_and_motion": "O 97%; stretches Sr–O"}, {"frequency_cm-1": 460, "symmetry": "A1g", "allowed_in": "Raman", "gruneisen_parameter": 1.12, "slope_cm-1_per_GPa": 5.1, "kinetic_energy_and_motion": "O 93%; stretches Sr–O"}, {"frequency_cm-1": 477, "symmetry": "A2u", "allowed_in": "infrared", "gruneisen_parameter": 1.1, "slope_cm-1_per_GPa": 5.2, "kinetic_energy_and_motion": "O 85%; stretches Sr–O"}], "bulk_modulus_GPa": 100, "percent_change_of_axes_for_1_percent_of_volume": {"a": 0.34, "c": 0.32}}, "ground_state": {"method": "r²SCAN", "program": "dft", "energy_above_hull_meV_per_atom": 25, "magnetic_order": "none"}, "notes_on_the_results": {"notes": ["A separate calculation of its harmonic spectrum, by frozen waves, found no imaginary mode at its own wavevectors."]}, "run_times": {"this_property": ["r²SCAN relaxation in a fixed cell, 5 runs (6 atoms, 540 k-points): from 5 s (1 step) to 10 s (4 steps) on 4 vCPUs (AMD EPYC), summing to 37 s.", "r²SCAN DFPT Γ-point phonons with their ground state, 2 runs (6 atoms, 144 k-points): 29 to 32 s each on 4 vCPUs (Intel Xeon).", "r²SCAN DFPT Γ-point phonons with their ground state (6 atoms, 144 k-points): 11 s on 16 vCPUs (Intel Xeon).", "Together these used 9.5 vCPU-minutes."]}}